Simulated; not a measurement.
{"formula": "GdDyO3", "space_group": "Ia-3", "property": "random alloy", "of": {"alloy": "(Gd1-xDyx)2O3", "x": 0.5}, "method": {"name": "r²SCAN on a special quasirandom cell of 40 atoms, at 0 K and without the entropy of mixing; the gap is HSE06's without spin–orbit coupling, from that cell's highest filled level to its lowest empty one", "program": "Our DFT code, and icet 4.0 for the arrangement"}, "notes": ["The gap is that of one small arrangement, whose outermost levels may lie on a few atoms, so it can differ in a larger cell.", "Real 4f levels can lie within the gap, and absorb light below it.", "All these orders and moments are of the electrons outside the 4f shells of Dy, which are held in the core. Real 4f moments add to or oppose them, and can outweigh them.", "r²SCAN can choose the wrong magnetic order for an end member, or give one to a crystal that really has none.", "The distances are means over each shared site's 6 nearest atoms.", "Gd is spread evenly over 2 kinds of site, though real atoms may prefer one.", "Dy is calculated as trivalent, with its 4f electrons held in the core, so their moment and levels are left out. Its PAW file is pslibrary's, regenerated with an added f projector that was set by agreement with VASP.", "Holding 4f in the core leaves false steps in formation energy from one lanthanide to the next. In our tests against measurement, and relative to La₂O₃, the sesquioxides in plain r²SCAN are bound too weakly by 0.4 eV for each Pr, 0.25 for Nd and 0.1 for Sm, and too strongly by up to 0.1 for Tb to Er and 0.2 for Tm. Gd's and Lu's, with 4f in the valence, are 0.15 and 0.2 too weak on that scale. The steps are smaller in alloys. A frozen 4f shell overstates the lanthanides' contraction. In our r²SCAN tests against measured cells, insulators' volumes were typically 2% too large with Pr or Nd and 1 to 2% too small with Dy to Tm, against 0.5% too large with Y, La or Lu."], "caution": "Some of these results are doubtful; see the notes after them.", "structure": {"cell": {"a": 10.699}, "sites": [[{"Gd": 0.5, "Dy": 0.5}, "8a", 0, 0, 0], [{"Gd": 0.5, "Dy": 0.5}, "24d", 0.2819, 0, 0.25], ["O", "48e", 0.099, 0.1409, 0.6294]], "relaxed_in": "r²SCAN", "starting_structure": "one between the relaxed Gd2O3 and Dy2O3, both begun in the structure of Gd2O3, which is a measured one from the Crystallography Open Database"}, "values": {"band_gap_eV": 5.3, "mixing_energy_meV_per_atom": 2.1, "interaction_parameter_eV_per_shared_site": 0.021, "formation_energy_eV_per_atom": -3.814, "net_spin_moment_without_the_4f_moments_of_Dy_μB_per_atom": 0.0, "mean_sizes_of_spin_moments_in_atomic_spheres_without_the_4f_moments_of_Dy_μB": {"Gd": 6.85}, "density_g_per_cm3": 7.98, "volume_Å3_per_atom": 15.31, "volume_above_vegards_law_percent": 0.0, "mean_nearest_neighbour_distances_Å": {"Gd–O": 2.32, "Dy–O": 2.29}}, "ground_state": {"method": "r²SCAN", "program": "our DFT code", "energy_above_hull_meV_per_atom": 2}, "notes_on_the_results": {"notes": ["Holding 4f in the core leaves false steps in volume: in our tests it was about 2% too large with Pr or Nd and 1 to 2% too small with Dy to Tm, against about 0.5% too large with La, Y or Lu. So the end members' difference in size, and the mixing energy that comes from it, can be far off where that difference is small.", "The cell's spins were started in the ferrimagnetic order that was found for Gd2O3. No other start was tried, so a lower state may exist, and a real alloy's spins may be disordered. The mixing energy is taken from each end member's own lowest state, which for Dy2O3 has no moments.", "The structure is the supercell's average, in Gd2O3's symmetry, and the atoms lie up to 0.04 Å from its sites. A learned potential took the relaxation's first steps, and DFT finished it.", "The formation energy is relative to hcp Dy, ferromagnetic hcp Gd and O₂ molecules.", "Another structure of this formula, one built by analogy with a form of GdErO₃, in space group C2, is level with the crystal, and has nearly the same volume."], "on_the_method": {"known_error": "In our tests on crystals other than halides to which it gave 4 to 6 eV, HSE06 missed 14 measured band gaps by 0.4 eV on average, nearly always too narrow, and 28 edges of absorption by as much, either way."}}, "run_times": {"this_property": ["The learned potential PET-OMat, first guess at the structure, which DFT may not use, 2 runs (40 atoms): 10 to 14 s each on 4 vCPUs (AMD EPYC).", "Our DFT code, r²SCAN single point, 62 runs: from 7 s to 2.6 min (both of those: 40 atoms, 3×3×3 k-mesh, spin-polarised, light settings) on 16 vCPUs, summing to 24 min.", "Our DFT code, r²SCAN relaxation, 3 runs (40 atoms, 3×3×3 k-mesh): from 11 s (6 steps) to 77 s (spin-polarised, 4 steps) on 16 vCPUs (AMD EPYC), summing to 1.7 min.", "Our DFT code, r²SCAN single point with band energies, 6 runs (40 atoms): from 10 s (3×3×3 k-mesh, bands at 12 k-points) to 2.3 min (4×4×4 k-mesh, bands at 81 k-points, spin-polarised) on 16 vCPUs (AMD EPYC), summing to 6.8 min.", "The learned potential PET-OMat, relaxations of the shaken end members, with the choice of their supercell (40 atoms): 22 s on 4 vCPUs (AMD EPYC).", "icet and the learned potential PET-OMat, search for a special quasirandom structure, and its relaxation to start DFT from (40 atoms): 36 s on 4 vCPUs (AMD EPYC).", "Our DFT code, HSE06 single point (40 atoms, 2×2×2 k-mesh, spin-polarised): 7.1 min on 32 vCPUs (AMD EPYC).", "Together these used 13 vCPU-hours.", "Its runs, timed or not, include those on its pure end members."]}}